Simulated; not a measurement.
{"material": "amorphous Al₆₁Mg₁₇B₁₄Si₈ oxide", "nominal_atomic_percent": {"Al": 24.85, "B": 5.7, "Mg": 6.92, "O": 59.27, "Si": 3.26}, "how_its_cells_were_made": "The learned potential PET-MAD-S 1.6 cooled 6 melts of about 98 atoms (starting temperature 3300 to 3700 K) at 92 to 100 K/ps, with its pressure corrected to DFT's, to 45% of their starting temperature, and then to 300 K in a few ps. VASP, in r²SCAN+rVV10 without spin, then relaxed each glass's atoms and volume at 0 K. Springs kept the hot anions from pairing. So fast a quench leaves more disorder than a real glass has, and the composition may really crystallise or unmix.", "cell": "Number 5 of 6. One cell's values scatter about the glass's.", "atoms_in_the_cell": {"Al": 24, "B": 6, "Mg": 6, "O": 57, "Si": 3}, "structure": {"method": "A learned potential's quench, last relaxed in r²SCAN+rVV10 by our DFT code.", "cubic_cell_side_angstrom": 10.266, "positions_angstrom": {"Al": [[9.83, 3.88, 0.37], [7.42, 0.79, 9.58], [5.25, 7.45, 6.23], [2.35, 9.8, 0.31], [8.96, 8.56, 10.02], [7.92, 8.36, 4.63], [3.55, 9.91, 3.0], [9.97, 0.18, 1.46], [0.94, 8.04, 8.28], [6.57, 4.91, 6.46], [5.05, 0.89, 0.41], [4.19, 4.79, 5.19], [1.41, 2.97, 6.41], [5.89, 8.66, 1.03], [4.1, 2.39, 7.29], [10.02, 6.65, 5.66], [4.41, 4.61, 8.53], [6.41, 0.07, 6.67], [2.46, 5.97, 6.86], [9.4, 0.11, 7.27], [3.38, 7.05, 9.9], [6.31, 6.6, 9.14], [8.16, 0.61, 3.7], [0.57, 4.03, 3.4]], "B": [[9.04, 6.32, 9.54], [5.33, 8.13, 3.74], [8.8, 4.33, 5.28], [8.44, 8.19, 2.24], [1.73, 5.28, 1.25], [10.17, 2.68, 8.29]], "Mg": [[1.12, 7.59, 2.57], [5.84, 3.69, 0.74], [6.71, 6.04, 3.23], [2.45, 2.42, 0.03], [3.57, 10.17, 6.2], [1.3, 1.35, 3.83]], "O": [[7.46, 10.18, 5.23], [5.51, 7.56, 2.52], [2.65, 1.72, 6.58], [7.64, 8.03, 1.04], [6.35, 2.06, 10.13], [10.2, 7.06, 9.68], [8.26, 4.54, 6.51], [8.19, 3.44, 4.44], [5.22, 9.03, 6.88], [3.79, 6.53, 5.79], [5.2, 1.27, 6.65], [1.3, 4.27, 0.4], [3.93, 4.01, 3.68], [5.93, 5.19, 4.88], [9.85, 5.1, 4.78], [9.84, 8.59, 1.67], [8.43, 7.12, 3.21], [1.81, 2.95, 2.54], [5.72, 5.0, 9.59], [0.84, 7.66, 4.61], [3.63, 3.11, 8.83], [3.49, 0.67, 9.92], [10.12, 1.69, 7.33], [9.89, 9.19, 8.48], [6.92, 4.38, 2.2], [7.71, 0.41, 7.84], [10.03, 9.85, 5.71], [3.32, 6.01, 8.43], [8.79, 5.12, 10.03], [3.48, 1.35, 3.44], [4.93, 10.03, 1.8], [2.76, 6.11, 0.94], [4.39, 8.96, 4.2], [4.17, 2.73, 1.31], [5.03, 4.01, 6.91], [7.34, 1.81, 2.73], [8.72, 0.07, 0.22], [7.89, 9.29, 3.04], [8.59, 7.51, 5.97], [2.25, 8.36, 9.5], [1.94, 8.87, 6.85], [6.17, 9.86, 9.96], [9.53, 2.58, 9.5], [0.71, 2.91, 4.81], [1.12, 0.75, 0.63], [2.58, 4.4, 6.09], [9.44, 3.58, 2.15], [2.44, 9.01, 1.92], [6.08, 6.37, 7.38], [2.12, 9.95, 4.5], [5.08, 7.51, 10.07], [8.0, 7.14, 9.06], [0.75, 3.68, 7.92], [0.84, 6.6, 7.11], [6.23, 7.69, 4.73], [9.82, 0.82, 3.08], [1.09, 5.53, 2.47]], "Si": [[3.43, 2.81, 2.77], [1.15, 9.07, 5.43], [7.93, 3.3, 2.83]]}}, "density": {"method": "The volume that VASP's r²SCAN+rVV10 gave after the learned potential's quench.", "known_error": "It was 4% from the measured density (root mean square) in 45 oxide glasses and dense films.", "g_per_cm3": 2.85}, "thermal_conductivity": {"method": "Calculated by the harmonic theory of Allen and Feldman, in r²SCAN+rVV10 without spin, by our plane-wave PAW DFT code. That relaxed the cell's atoms again at its volume, to 0.003 eV/Å, and found its force constants by perturbation theory, at 500 eV and Γ. They were interpolated to 4×4×4 wavevectors, with the long-ranged forces of the Born charges. A mode's diffusivity sums its couplings to the others by the heat flux, and we gave that sum's delta function a Gaussian's standard deviation of 1.6 meV, which is four spacings of the lower half of the modes. The modes have Bose–Einstein statistics, and the structure is frozen at every temperature. Anharmonicity, the long free paths of sound waves, any electrons' heat and a film's interfaces are left out.", "known_error": "It usually reads low, and it failed its check on films. For about 55 bulk oxide glasses at room temperature, it gave a median 0.8 of the measured value, and 0.65 to 1.1 for eight in ten. About a quarter of those were measured as diffusivities, which we multiplied by our own heat capacities. For 19 oxide and nitride films the median was 0.8 too, but that range was 0.5 to 1.6, and it predicted the changes between one laboratory's films no better than assuming none. In–Zn and In–Ga–Zn oxides read 0.45 to 0.75, and no oxide of Hf or Zr could be checked. Other temperatures are nearly unchecked, and the cold values can be much lower still, as Si₃N₄'s was at 100 K.", "at_300_k_w_per_m_k": 1.17, "along_x_y_and_z_at_300_k_w_per_m_k": [1.17, 1.16, 1.18], "by_temperature_w_per_m_k": {"100 K": 0.51, "150 K": 0.763, "200 K": 0.945, "250 K": 1.08, "300 K": 1.17, "400 K": 1.29, "500 K": 1.36, "600 K": 1.4}}, "dielectric_response": {"method": "Perturbation theory in r²SCAN+rVV10 by our DFT code, on a shifted 2×2×2 mesh, with the ions' part from the harmonic modes at Γ. One soft mode can dominate that part in a cell.", "known_error": "These weren't themselves checked against measurements. In 356 oxide cells both constants were a median 2% above those of a method in VASP, whose static constant erred by about 25% against measured oxides. That one was 1.6 to 1.8 times too high for five of nine films with much La or Zr, and only 0.4 to 0.6 of the four highest measured constants, those of Nb₂O₅, SrTa₂O₆, LaLuO₃ and a bismuth borate.", "electronic_dielectric_constant": 2.64, "static_dielectric_constant": 7.7, "mean_born_charges_e": {"Al": 2.7, "B": 2.06, "Mg": 2.07, "O": -1.73, "Si": 2.98}}, "run_times": ["r²SCAN+rVV10 relaxation, perturbation theory with a field and Allen–Feldman sums in our DFT code (96 atoms): 307 s on 16 vCPUs (AMD EPYC)."]}